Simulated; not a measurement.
{"formula": "Ag2GeTe2S", "space_group": "Cmc2_1", "property": "point defect", "of": {"defect": "Te vacancy"}, "method": {"name": "r²SCAN+rVV10 supercell at one k-point, searched from several starting structures in PBEsol, corrected for its size, and set against HSE06's band edges", "program": "VASP 6.6.1, with our DFT code for the band edges and the permittivity, and pydefect 0.10.1 for the correction", "known_error": "Seven anion vacancies' levels were 0.6 eV from measured ones on average; formation energies were 0.5 eV off for Schottky and Frenkel pairs, nearly all in halides, and a like calculation of neutral oxygen vacancies was 0.8 eV off."}, "notes": ["The remaining notes are on the crystal's structure and ground state.", "r²SCAN+rVV10 puts Cu's and Ag's filled d levels too high, so such a compound's gap is typically 0.6 to 1.1 eV too narrow, and can close."], "caution": "Some of these results are doubtful; see the notes after them.", "values": {"host_band_gap_eV": 0.68, "stable_charges": [0], "further_charges_may_be_stable": true, "transition_levels": [], "formation_energy_with_fermi_level_at_valence_band_top_eV": {"0": 1.02}, "formation_energy_with_fermi_level_in_mid_gap_eV": 1.02, "growth_for_these_energies": {"favours_the_defect": "most", "chemical_potentials_from_elements_at_0_K_eV": {"Te": 0.0}, "in_equilibrium_with": ["the phases into which the crystal would decompose, in its place", "elemental Te"]}}, "structure": {"cell": {"a": 13.102, "b": 7.352, "c": 6.824}, "sites": [["Ag", "8b", 0.1386, 0.1679, 0], ["Ge", "4a", 0, 0.355, 0.4977], ["Te", "8b", 0.1633, 0.1932, 0.3988], ["S", "4a", 0, 0.3616, 0.8517]], "relaxed_in": "r²SCAN+rVV10", "starting_structure": "a calculated one from the Alexandria database"}, "ground_state": {"method": "r²SCAN+rVV10", "program": "our DFT code", "energy_above_hull_meV_per_atom": 59, "magnetic_order": "none"}, "notes_on_the_results": {"notes": ["Charges from +2 to 0 were calculated, in a supercell of 48 atoms whose images lie 10.0 Å apart. There, at one mean-value k-point, away from Γ, VASP relaxed six defect structures with PBEsol, and then, with r²SCAN+rVV10, the best at each charge that the defect held. A relaxation stops, often at its first step in the second functional, once it is predicted to gain under 4 meV more in the first or 8 meV in the second, and that gain is counted. One that runs out of steps may have up to 50 meV left. The size correction (after Kumagai and Oba) uses a static permittivity of 12.4 to 16.2 by axis, from our DFT code's perturbation theory with r²SCAN. That functional gives this crystal a direct gap of only 0.48 eV, so the permittivity is a rough one, from a coarse k-mesh that avoids the points of high symmetry.", "Aligned by the mean electrostatic potential, HSE06's valence-band top lies 0.29 eV below r²SCAN+rVV10's, and its conduction-band bottom 0.16 eV above r²SCAN+rVV10's, whose gap is 0.23 eV with the supercell's settings. These values leave out spin–orbit coupling, which narrows the ground state's gap by 0.03 eV. Unless it is said below, a deep level stays put while those edges move, so its depth changes by that edge's shift.", "The defect is neutral at every Fermi level, with no level in the gap.", "At a charge of 0, its nearest Ge (at first 2.54 Å away) moves about 0.5 Å inwards, and its 3 nearest Ag (at first 2.75 to 2.87 Å away) move by 0.4 to 0.8 Å outwards.", "These energies put the crystal 59 meV per atom above its competing phases of other formulas, so it is taken as level with them, which narrows the chemical potentials' range or fixes them.", "No run was made at a negative charge, since the search stops where PBEsol shows no level of the defect's own for more electrons, so such a state isn't ruled out.", "No growth is in equilibrium with so unstable a crystal. Its own atoms' chemical potentials are on average 0.06 eV higher than those that are used, and one element's may be many times that, which would shift the formation energies, but not the levels."]}, "run_times": {"this_property": ["Our DFT code, r²SCAN single point, 2 runs (12 atoms): 17 s (36 k-points) and 28 s (120 k-points) on 4 vCPUs (AMD EPYC).", "Our DFT code, r²SCAN single point with band energies, 2 runs (12 atoms, 72 k-points): 29 s (bands at 22 k-points) and 3.0 min (bands at 86 k-points) on 4 vCPUs (AMD EPYC).", "Our DFT code, HSE06 single point with band energies, 2 runs (12 atoms, 48 k-points): 3.8 min (bands at 4 k-points) and 3.8 min (bands at 5 k-points) on 16 vCPUs (AMD EPYC).", "Our DFT code, HSE06 single point (12 atoms, 48 k-points): 2.4 min on 16 vCPUs (AMD EPYC).", "Our DFT code, r²SCAN single point with band energies (12 atoms, 64 k-points, bands at 4 k-points): 19 s on 4 vCPUs (AMD EPYC).", "Our DFT code, r²SCAN DFPT permittivity and Born charges with their ground state (12 atoms, 36 k-points): 4.6 min on 16 vCPUs (AMD EPYC).", "Our DFT code, r²SCAN DFPT Γ-point phonons with their ground state (12 atoms, 36 k-points): 36 min on 16 vCPUs (AMD EPYC).", "pydefect, finite-size charge corrections, 3 runs: 3 s each on 4 vCPUs (AMD EPYC), summing to 9 s.", "Its runs, timed or not, include those on the perfect crystal, and any on an element, but not those behind its hull of competing phases."]}}